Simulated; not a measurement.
{"formula": "C2H12F6N2Si", "space_group": "C2/c", "property": "refractive index and optical absorption", "method": {"name": "r²SCAN+rVV10 by independent particles, moved to HSE06's gap, without excitons, local fields, phonons or spin–orbit coupling", "program": "dft", "known_error": "In our tests on three crystals of molecules or rare-gas atoms the refractive index was 6 to 9% too high, partly because their relaxed cells are denser than the measured ones."}, "notes": ["The onsets rest on HSE06's gap, which is too narrow in such crystals, and leave out excitons, which lower a real edge and so take back much of that error, or reverse it. In our two tests, that gap lay 0.3 and 0.4 eV above the measured edge of absorption.", "The remaining notes are on the crystal's structure and ground state.", "In a crystal of molecules, the gap in r²SCAN+rVV10 was typically 35 to 45% narrower than by G₀W₀ in our tests."], "structure": {"cell": {"a": 9.648, "b": 9.352, "c": 9.129, "beta": 100.68}, "sites": [["N", "8f", 0.2245, 0.0343, 0.085], ["H", "8f", 0.1161, 0.3845, 0.4294], ["H", "8f", 0.1424, 0.0887, 0.0199], ["H", "8f", 0.1428, 0.4845, 0.0724], ["H", "8f", 0.1822, 0.0282, 0.6575], ["H", "8f", 0.212, 0.3908, 0.854], ["H", "8f", 0.2329, 0.1261, 0.426], ["Si", "4e", 0, 0.7982, 0.25], ["C", "8f", 0.1946, 0.4458, 0.5042], ["F", "4e", 0, 0.6181, 0.25], ["F", "4e", 0, 0.9795, 0.25], ["F", "8f", 0.0049, 0.2001, 0.9366], ["F", "8f", 0.1797, 0.2004, 0.78]], "relaxed_in": "r²SCAN+rVV10", "starting_structure": "a calculated one from the Materials Project"}, "values": {"refractive_index_at_long_wavelengths": 1.39, "electronic_permittivity": 1.93, "refractive_index_at_589_nm": 1.4, "birefringence_at_long_wavelengths": 0.007, "birefringence_at_589_nm": 0.007, "abbe_number": 110, "onset_of_direct_absorption_at_1_per_μm_eV": 9.75, "onset_above_band_gap_eV": 0.61, "onset_of_direct_absorption_at_10_per_μm_eV": 10.29, "direct_absorption_at_589_nm_per_μm": 0, "efficiency_of_an_ideal_solar_cell_0.5_μm_thick_by_direct_absorption_percent": 0.0}, "ground_state": {"method": "r²SCAN+rVV10", "program": "dft", "energy_above_hull_meV_per_atom": 51, "magnetic_order": "none"}, "notes_on_the_results": {"notes": ["Every transition is moved up by 1.50 eV, which makes the least direct gap 9.22 eV, as in HSE06. The band gap in HSE06 is 9.14 eV, and without phonons nothing is absorbed between the two.", "The transition across r²SCAN+rVV10's least direct gap, at Γ, is forbidden or nearly so: its Kane energy 2|p|²/m is under 0.01 eV. The first transition at that point whose mean Kane energy is 1 eV or more lies 0.76 eV higher.", "Direct absorption that is under 1 per μm, but can still matter in a thick piece, begins at the least direct gap of 9.22 eV.", "Some polarisation reaches 1 per μm at 9.64 eV, and at 9.88 eV all of them do, a spread of 0.24 eV. The first polarisation lies at 35° from c and the last at 22° from a, 88° apart."]}, "run_times": {"this_property": ["HSE06 single point with band energies (46 atoms, 16 k-points, bands at 4 k-points): 36 s on 16 vCPUs (Intel Xeon).", "r²SCAN+rVV10 single point with independent-particle optics (46 atoms, 45 k-points, 198 bands, k·p interpolation between the k-points): 40 s on 16 vCPUs (Intel Xeon).", "r²SCAN+rVV10 single point with independent-particle optics (46 atoms, 45 k-points, 1 k-point for the optics, 87 empty bands): 49 s on 16 vCPUs (Intel Xeon).", "Together these used 33 vCPU-minutes."]}}